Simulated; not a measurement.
{"formula": "Al2Se3", "space_group": "Cc", "property": "point defect", "of": {"defect": "Mn on Al's site", "site": ["Al", "4a", 0, 0.0657, 0]}, "method": {"name": "HSE06 supercell at one k-point, with the atoms held where r²SCAN left them after a search in PBEsol, and corrected for its size", "program": "VASP 6.6.1, with our DFT code for the band gap and the permittivities, and pydefect 0.10.1 for the correction", "known_error": "Twelve levels of V to Ni in five semiconductors, none an oxide or halide, lay 0.2 eV too near the valence band on average and up to 0.75."}, "notes": ["VASP then ran HSE06 on four of the defect's structures and on the perfect cell, with the atoms held. Those are the states that were stable in r²SCAN or might become so, with any other spin that lay lowest in PBEsol but that neither of the two could hold, and the hybrid hasn't tested any other charge. The valence-band top is the perfect cell's highest level, moved by r²SCAN's step from its k-point to the true top, and the gap of 2.9 eV is HSE06's by our DFT code.", "Where Mn has a partly filled d or f shell, its levels are less sure, since its structures and spins come from semilocal functionals, and a hybrid too can misplace such a shell.", "Only the nearest neighbours are listed, so longer bonds may be left out.", "The remaining notes are on the crystal's structure and ground state.", "The gap in r²SCAN is typically 20 to 30% too narrow, by our tests."], "caution": "Some of these results are doubtful; see the notes after them.", "structure": {"cell": {"a": 11.824, "b": 6.78, "c": 7.392, "beta": 121.09}, "sites": [["Al", "4a", 0, 0.0657, 0], ["Al", "4a", 0.1589, 0.4035, 0.4879], ["Se", "4a", 0.0292, 0.4139, 0.1035], ["Se", "4a", 0.2021, 0.0889, 0.6288], ["Se", "4a", 0.3628, 0.4112, 0.1152]], "relaxed_in": "r²SCAN", "starting_structure": "a measured one from the Crystallography Open Database"}, "values": {"host_band_gap_eV": 2.89, "stable_charges": [0, -1], "transition_levels": [{"charges": "0/-1", "above_valence_band_eV": 0.46, "below_conduction_band_eV": 2.43}]}, "ground_state": {"method": "r²SCAN", "program": "our DFT code", "energy_above_hull_meV_per_atom": 0, "magnetic_order": "none"}, "notes_on_the_results": {"notes": ["Charges from +4 to −2 were calculated, in a supercell of 50 atoms whose images lie 10.2 Å apart. There, at one mean-value k-point, away from Γ, VASP relaxed 43 defect structures with PBEsol, and then, with r²SCAN, the best at each charge that the defect held. A relaxation stops, often at its first step in the second functional, once it is predicted to gain under 4 meV more in the first or 8 meV in the second, and that gain is counted. One that runs out of steps may have up to 50 meV left. The size correction (after Kumagai and Oba) uses a static permittivity of 7.2 to 10.3 by axis. Of two sites it is on the one that is lowest at a charge of +4, by 0.18 eV in PBEsol. Its other charges were started only there, and on another site its levels may differ.", "As the Fermi level rises through the gap, the defect's charge goes from 0 to −1. (0/−1) lies 0.46 eV above the valence-band top and 2.43 eV below the conduction-band bottom. No positive state was found to be stable in the gap (though the crossing (+1/0) lies only 0.01 eV inside the valence band).", "Counting from the valence-band top, the study from r²SCAN's energies, in the same gap, has (+1/0) at 0.18 eV; (0/−1) at 0.63 eV.", "At a charge of 0, with four unpaired electrons and 88% of the atoms' spin on one Mn, it has 4 Se at 2.39 to 2.58 Å, where Al had 4 Se at 2.32 to 2.45 Å. At a charge of −1, with five unpaired electrons and 98% of the atoms' spin on one Mn, it has 4 Se at 2.43 to 2.58 Å, where Al had 4 Se at 2.32 to 2.45 Å.", "These further numbers aren't settled. A state at a charge of +2 isn't counted, since a carrier is held only weakly or loosely, and a distortion that wasn't calculated might trap it. If it is counted, then by HSE06's own states, at +2, +1, 0 and −1, the uncounted state at a charge of +2 misses being stable by 0.31 eV. The energy of so spread a hole depends on the cell. At its one k-point, the perfect crystal's highest filled level lies 0.18 eV below the valence-band top, and the hole gains up to 0.10 eV by exchange with itself.", "HSE06 often makes so wide a gap too narrow, by a few tenths of an eV or, in the widest, by over 2 eV, so levels may lie further from one edge or both than is given, and one just inside the true gap may be missed."]}, "run_times": {"this_property": ["Our DFT code, r²SCAN single point (10 atoms, 36 k-points): 8 s on 4 vCPUs (AMD EPYC).", "Our DFT code, HSE06 single point with band energies (10 atoms, 36 k-points, bands at 5 k-points): 94 s on 16 vCPUs (AMD EPYC).", "Our DFT code, r²SCAN single point with band energies (10 atoms, 75 k-points, bands at 4 k-points): 13 s on 4 vCPUs (AMD EPYC).", "Our DFT code, r²SCAN DFPT Γ-point phonons, permittivity and Born charges with their ground state (10 atoms, 60 k-points, further k-points of its own for the field's response): 46 s on 16 vCPUs (AMD EPYC).", "pydefect, finite-size charge corrections, 47 runs: 2 to 3 s each on 4 vCPUs (AMD EPYC), summing to 99 s.", "Its runs, timed or not, include those on the perfect crystal, and the semilocal search for the defect's structures."]}}